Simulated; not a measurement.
{"formula": "MnTiSe4", "space_group": "P2/m", "property": "band gap", "method": {"name": "HSE06, without phonons or spin–orbit coupling", "program": "dft", "known_error": "In our tests HSE06 left no gap in two magnets that are measured to have one of about 1 eV or more."}, "notes": ["The calculation keeps the crystal's symmetry, so it could miss a gap that needs orbitals or charges to order, or atoms to pair.", "The remaining notes are on the crystal's structure and ground state.", "Without a U, r²SCAN+rVV10 can turn an insulating sulfide or selenide with moments into a metal, as r²SCAN did GaV₄S₈ in our tests, though most such metals had no gap in HSE06 either.", "r²SCAN+rVV10 can give a metal moments that are too large, or that the real one lacks, and can choose the wrong order."], "caution": "The crystal's structure or ground state is in some doubt; see the notes after the results.", "values": {"band_gap_eV": 0.0}, "structure": {"cell": {"a": 6.078, "b": 3.547, "c": 6.023, "beta": 90.48}, "sites": [["Mn", "1a", 0, 0, 0], ["Ti", "1e", 0.5, 0.5, 0], ["Se", "2m", 0.3271, 0, 0.7498], ["Se", "2n", 0.161, 0.5, 0.242]], "relaxed_in": "r²SCAN+rVV10", "starting_structure": "a calculated one, made by putting other elements into a structure from the Materials Project or the Crystallography Open Database and relaxing it with the learned potential PET-OMat"}, "ground_state": {"method": "r²SCAN+rVV10", "program": "dft", "energy_above_hull_meV_per_atom": 27, "band_gap_eV": 0.0, "magnetic_order": "ferromagnetic", "kind_of_order_is_decided_in_this_method": false}, "notes_on_the_results": {"notes": ["It isn't counted as a half-metal in HSE06: the minority spin has a gap of 0.45 eV, but the Fermi level lies at or beyond its lower edge.", "The remaining notes are on the crystal's structure and ground state.", "The magnetic order is undecided, since the lowest states are too close to rank with confidence."]}, "run_times": {"this_property": ["HSE06 single point with band energies, 2 runs (6 atoms, 128 k-points, bands at 4 k-points, spin-polarised): 3.1 to 3.6 min each on 16 vCPUs.", "PBEsol+U single point, 6 runs (6 atoms, 24 k-points, spin-polarised): 3 to 9 s each on 4 vCPUs, summing to 35 s.", "PBEsol+U search for the lowest filling of the orbitals (6 atoms, 24 k-points, spin-polarised, light settings): 4 s on 4 vCPUs (Intel Xeon 6975P-C).", "Together these used 1.8 vCPU-hours."]}}